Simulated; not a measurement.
{"title": "Electromigration barriers: the Y adatom on YSi(010)", "crystal": {"formula": "YSi", "structure": "CrB type", "space group": "Cmcm (63)", "r²SCAN conventional cell's edges in Å, and its angles": [4.285, 10.562, 3.841, 90.0, 90.0, 90.0]}, "face": "An ideal cut, bare and relaxed, with no search for a reconstruction or segregation. It has Y outermost. Of this plane's 4 ideal cuts it's the lowest in r²SCAN, at the exact composition. Of the 5 densest lattice planes that were compared, this has the lowest r²SCAN surface energy, as the mean of a cut's two sides. Those cuts are all between whole layers. A face with only part of its top layer wasn't among them, and can be lower.", "method": "Plane-wave PAW DFT, in a periodic slab of 64 atoms, 8.1 Å thick, with its lowest layers held, about 15 Å of vacuum and a dipole correction, at the perfect crystal's lattice at 0 K, with no spin–orbit coupling or zero-point energy. The learned potential PET-MAD proposed the starting structures, and gives none of the values. Structures and vibrations are r²SCAN's, without spin, with 0.25 eV of Gaussian smearing and k-points about 0.20 Å⁻¹ apart. Energies are single points on an interpolated mesh that is twice as fine, extrapolated from 0.15 eV of smearing to none, each with a search for lower electronic and magnetic states at 0.41 Å⁻¹. PBEsol and RPBE take those structures, scaled to their own volumes of the crystal. The smooth cutoff's middle is 360 eV in r²SCAN and 360 eV in the others.", "lab_check": "This method missed its lab check. The main method differed from 11 measured barriers of a metal's own adatom, on faces of Al, Cu, Ir, Rh and W, by 22% on average (9 too high), and gave no value for 1 more. Our limit for passing is 20%. Vacancies, formation energies and compounds' faces are unchecked.", "our_tests": "In r²SCAN, on pure metals, larger slabs moved 47 defects' easiest barriers on average by 5% of their mean size (0.29 eV at most, and 8 by over 10%), their formation energies by 10% (0.22 eV, and 22), and 39 activation energies by 4% (0.28 eV, and 7). Denser k-points moved barriers and activation energies by under 1% on average, and δD's prefactor by up to twofold. Compounds' faces weren't tested so. A search can miss a lower form or route. ", "about": "As this defect travels it carries 1 Y atom with it. A migration barrier is the highest saddle of the lowest route found on which the defect advances without end, over the lowest form that has the same atoms, which needn't lie on that route. How much it carries depends on its number too, so the activation energy adds its formation energy, with atoms taken from or given to the bulk. That is an effective energy at 300 °C, with the chemical potentials that the bulk's single defects set at the exact composition. δD is its number per area in equilibrium, with its vibrations' entropy, times its diffusion coefficient and an atom's volume, on a terrace with no steps or thermal expansion. Neither δD nor the activation energy is given where it forms for under 0.15 eV in this slab, since a face with so cheap a defect wouldn't stay as it was cut. Rates are from classical harmonic transition-state theory, with the forms in equilibrium with each other, and are poor for barriers under about 0.15 eV. All methods use r²SCAN's vibrations of all the free atoms, in which any mode under 0.6 THz counts as that, but for a saddle's unstable one. Diffusion is that of a walk on the listed hops. A hop with no prefactor of its own takes that of r²SCAN's limiting one, and a form with no vibrations of its own takes the entropy of r²SCAN's lowest. The walk's count of parallel paths can be threefold off. The temperatures stand for a working chip, an accelerated test and the hottest step in making its wiring, at zero pressure. The current's force isn't calculated here. Lengths are in Å, volumes in Å³, charges in e and moments in μB. Bader charges are rough, and are left out where the program found their basins unstable.", "search": {"about": "The potential tried the extra atom's hops, alone and in exchange with a neighbour. The defect could have at most two further misplaced atoms or empty sites, within about 5 Å, and no deeper than 1.6 Å. That width left out its displaced neighbours. A second search, from another seed, went on from the first. It sought no saddle over 7 eV. r²SCAN screened the likely hops by single points, and refined the lowest routes by climbing-image elastic bands.", "on the potential": {"forms": 5, "elastic bands": 16}, "in r²SCAN": {"single points": 5, "relaxations": 1, "elastic bands": 2}}, "supercell": [[7.6815, -8.57, 0.0], [7.6815, 8.57, 0.0], [0.0, 0.0, 23.0]], "top layers of the clean face, in r²SCAN": {"Si": {"mean Bader charge": -1.47}, "Y": {"mean Bader charge": 1.49}}, "forms, with energies over each method's lowest": [{"form": 1, "energy, eV": {"r²SCAN": 0.0, "PBEsol": 0.0, "RPBE": 0.0}, "in r²SCAN": {"parts": [{"part": "Y adatom", "height over the top": 2.22, "straight beneath": "Si, 2.8 down", "neighbours": {"Si": "1 at 2.79", "Y": "4 at 3.57"}, "Bader charge": 0.02, "moment": 0.89}], "structure": {"elements, in order": "Si8Y8Si24Y25", "positions": [[0.9602, 0.0, 7.1848], [4.8009, -4.285, 7.1848], [4.8009, 0.0, 7.1848], [4.8009, 4.285, 7.1848], [8.6416, -4.285, 7.1848], [8.6416, 0.0, 7.1848], [8.6416, 4.285, 7.1848], [12.4824, 0.0, 7.1848], [2.8805, 2.1425, 6.5], [6.7213, -2.1425, 6.5], [6.7213, 2.1425, 6.5], [6.7213, 6.4275, 6.5], [10.562, -2.1425, 6.5], [10.562, 2.1425, 6.5], [2.8805, -2.1425, 6.5], [6.7213, -6.4275, 6.5], [2.8806, -0.0014, 8.7553], [8.6541, -6.4275, 12.4339], [2.88, 2.1424, 14.0579], [6.7211, -4.2848, 8.7588], [4.803, -2.1461, 12.4411], [6.722, -2.1429, 14.0442], [6.7214, -0.0002, 8.7589], [4.788, 2.1424, 12.434], [6.7268, 2.1426, 14.0365], [6.7214, 4.2853, 8.759], [12.4842, -2.1389, 12.4406], [6.7208, 6.427, 14.0441], [10.5621, -4.2837, 8.7547], [8.6395, -2.1387, 12.4407], [10.5617, -2.1216, 14.0197], [10.562, -0.0021, 8.7526], [8.6319, 2.1429, 12.4304], [10.5619, 2.1428, 14.0395], [10.562, 4.2873, 8.7529], [8.6393, 6.4236, 12.4412], [2.8803, -2.1639, 14.0198], [14.4025, -0.0001, 8.7588], [12.4917, 2.1429, 12.4304], [6.7153, -6.4274, 14.0363], [8.6435, -6.4276, 9.4259], [2.8804, -0.0044, 11.7603], [0.9982, 0.0041, 14.6914], [4.8018, -2.1426, 9.427], [6.7263, -4.2864, 11.7659], [4.8039, -4.2957, 14.6353], [4.7991, 2.1423, 9.4259], [6.716, 0.0015, 11.7662], [4.763, 0.004, 14.6918], [12.4833, -2.1423, 9.4268], [6.7161, 4.2836, 11.7662], [4.7622, 4.2795, 14.6908], [8.6407, -2.1425, 9.427], [10.562, -4.2811, 11.7582], [8.6804, -4.2908, 14.6906], [8.6487, 2.1426, 9.4183], [10.5619, 0.0069, 11.7451], [8.639, 0.0114, 14.634], [8.6407, 6.4276, 9.427], [10.5619, 4.2788, 11.7461], [8.6386, 4.2739, 14.6353], [12.4751, 2.1427, 9.4181], [14.4079, 0.0016, 11.7659], [12.4848, 0.011, 14.6341], [2.8805, 2.139, 16.8457]]}}}], "hops, with energies likewise": [{"hop": 1, "from form": 1, "to form": 1, "moves": ["Y goes 3.84 Å"], "saddle, eV": {"r²SCAN": 0.57, "PBEsol": 0.55, "RPBE": 0.56}, "r²SCAN Vineyard prefactor from form 1, THz": 4.2}, {"hop": 2, "from form": 1, "to form": 1, "moves": ["Y goes 4.29 Å"], "saddle, eV": {"r²SCAN": 1.29, "PBEsol": 1.15, "RPBE": 1.22}, "r²SCAN Vineyard prefactor from form 1, THz": 8.1}], "directions": {"along [001]": {"the hops in one period of r²SCAN's route, each in some orientation and sense": [1], "limiting hop": {"r²SCAN": 1, "PBEsol": 1, "RPBE": 1}, "migration barrier, eV": {"r²SCAN": 0.57, "PBEsol": 0.55, "RPBE": 0.56, "spread": "0.01 eV, or 3% of their mean size"}, "activation energy, with its formation, eV": {"r²SCAN": 3.0, "PBEsol": 3.18, "RPBE": 2.89, "spread": "0.29 eV, or 10% of their mean size"}, "rates": {"r²SCAN unstable mode, i THz": 0.9, "r²SCAN Vineyard prefactor from form 1, in the fixed cell, THz": 4.2, "log10 of the passages over one such saddle each way, per second, over the number of defects in the lowest form": {"100 °C": {"r²SCAN": 5.0, "PBEsol": 5.2, "RPBE": 5.0, "spread": 0.2}, "300 °C": {"r²SCAN": 7.6, "PBEsol": 7.8, "RPBE": 7.7, "spread": 0.2}, "400 °C": {"r²SCAN": 8.4, "PBEsol": 8.5, "RPBE": 8.4, "spread": 0.1}}}, "log10 of the defect's own diffusion coefficient at 300 °C, in cm²/s": {"r²SCAN": -7.2, "PBEsol": -7.1, "RPBE": -7.1}, "log10 of δD, in cm³/s": {"100 °C": {"r²SCAN": -49.9, "PBEsol": -52.1, "RPBE": -48.3, "spread": 3.8}, "300 °C": {"r²SCAN": -35.7, "PBEsol": -37.1, "RPBE": -34.7, "spread": 2.4}, "400 °C": {"r²SCAN": -31.8, "PBEsol": -33.0, "RPBE": -30.9, "spread": 2.1}}, "limiting saddle, in r²SCAN": {"moving atoms": [{"element": "Y", "off the straight line": 0.11, "neighbours": {"Y": "2 at 3.11", "Si": "2 at 3.17"}, "Bader charge": 0.19, "moment": 0.73}], "structure": {"elements, in order": "Si8Y8Si24Y25", "positions": [[0.9602, 0.0, 7.1848], [4.8009, -4.285, 7.1848], [4.8009, 0.0, 7.1848], [4.8009, 4.285, 7.1848], [8.6416, -4.285, 7.1848], [8.6416, 0.0, 7.1848], [8.6416, 4.285, 7.1848], [12.4824, 0.0, 7.1848], [2.8805, 2.1425, 6.5], [6.7213, -2.1425, 6.5], [6.7213, 2.1425, 6.5], [6.7213, 6.4275, 6.5], [10.562, -2.1425, 6.5], [10.562, 2.1425, 6.5], [2.8805, -2.1425, 6.5], [6.7213, -6.4275, 6.5], [2.8808, -0.0037, 8.7566], [8.6794, -6.4275, 12.4923], [2.97, 2.1425, 14.1448], [6.7228, -4.287, 8.7547], [4.8009, -2.1888, 12.4073], [6.7479, -2.199, 14.0072], [6.7211, -0.0037, 8.7566], [4.801, 2.1425, 12.4022], [6.632, 2.1425, 14.1447], [6.7211, 4.2887, 8.7566], [12.4824, -2.0962, 12.4072], [6.7478, 6.4841, 14.0072], [10.5622, -4.2813, 8.7566], [8.6417, -2.1425, 12.4215], [10.5356, -2.0859, 14.0072], [10.5605, 0.002, 8.7547], [8.604, 2.1425, 12.4923], [10.5412, 2.1425, 14.071], [10.5605, 4.283, 8.7547], [8.6417, 6.4275, 12.4215], [2.8541, -2.199, 14.0072], [14.4043, 0.002, 8.7547], [12.4824, 2.1425, 12.445], [6.7422, -6.4275, 14.0709], [8.6468, -6.4275, 9.4348], [2.8899, -0.0057, 11.765], [1.0297, 0.0041, 14.6754], [4.8009, -2.1494, 9.4189], [6.7442, -4.3122, 11.7559], [4.801, -4.3034, 14.6298], [4.8009, 2.1425, 9.4185], [6.7121, -0.0057, 11.765], [4.801, -0.1173, 14.5961], [12.4824, -2.1357, 9.4189], [6.712, 4.2906, 11.765], [4.801, 4.4025, 14.5963], [8.6417, -2.1425, 9.4253], [10.5714, -4.2793, 11.765], [8.7112, -4.289, 14.6754], [8.6365, 2.1425, 9.4348], [10.5392, 0.0272, 11.7559], [8.5722, 0.0041, 14.6754], [8.6417, 6.4275, 9.4253], [10.5392, 4.2578, 11.7559], [8.5722, 4.281, 14.6754], [12.4824, 2.1425, 9.4219], [14.4257, 0.0272, 11.7559], [12.4824, 0.0184, 14.6298], [4.801, 2.1424, 16.7317]]}}}, "across [001]": {"the hops in one period of r²SCAN's route, each in some orientation and sense": [2], "limiting hop": {"r²SCAN": 2, "PBEsol": 2, "RPBE": 2}, "migration barrier, eV": {"r²SCAN": 1.29, "PBEsol": 1.15, "RPBE": 1.22, "spread": "0.14 eV, or 12% of their mean size"}, "activation energy, with its formation, eV": {"r²SCAN": 3.73, "PBEsol": 3.77, "RPBE": 3.54, "spread": "0.23 eV, or 6% of their mean size"}, "rates": {"r²SCAN unstable mode, i THz": 0.7, "r²SCAN Vineyard prefactor from form 1, in the fixed cell, THz": 8.1, "log10 of the passages over one such saddle each way, per second, over the number of defects in the lowest form": {"100 °C": {"r²SCAN": -4.5, "PBEsol": -2.6, "RPBE": -3.5, "spread": 1.9}, "300 °C": {"r²SCAN": 1.6, "PBEsol": 2.8, "RPBE": 2.2, "spread": 1.2}, "400 °C": {"r²SCAN": 3.2, "PBEsol": 4.3, "RPBE": 3.8, "spread": 1.1}}}, "log10 of the defect's own diffusion coefficient at 300 °C, in cm²/s": {"r²SCAN": -13.2, "PBEsol": -11.9, "RPBE": -12.5}, "log10 of δD, in cm³/s": {"100 °C": {"r²SCAN": -59.3, "PBEsol": -59.7, "RPBE": -56.8, "spread": 2.9}, "300 °C": {"r²SCAN": -41.7, "PBEsol": -42.0, "RPBE": -40.1, "spread": 1.9}, "400 °C": {"r²SCAN": -36.8, "PBEsol": -37.0, "RPBE": -35.5, "spread": 1.5}}, "limiting saddle, in r²SCAN": {"moving atoms": [{"element": "Y", "off the straight line": 0.25, "neighbours": {"Y": "2 at 2.95", "Si": "1 at 2.99, 1 at 3.20"}, "Bader charge": 0.32, "moment": 0.73}], "structure": {"elements, in order": "Si8Y8Si24Y25", "positions": [[0.9602, 0.0, 7.1848], [4.8009, -4.285, 7.1848], [4.8009, 0.0, 7.1848], [4.8009, 4.285, 7.1848], [8.6416, -4.285, 7.1848], [8.6416, 0.0, 7.1848], [8.6416, 4.285, 7.1848], [12.4824, 0.0, 7.1848], [2.8805, 2.1425, 6.5], [6.7213, -2.1425, 6.5], [6.7213, 2.1425, 6.5], [6.7213, 6.4275, 6.5], [10.562, -2.1425, 6.5], [10.562, 2.1425, 6.5], [2.8805, -2.1425, 6.5], [6.7213, -6.4275, 6.5], [2.8805, 0.0111, 8.7633], [8.6234, -6.4054, 12.4481], [2.8806, 2.2198, 14.2488], [6.7155, -4.2843, 8.7487], [4.7699, -2.1105, 12.419], [6.6403, -2.1092, 13.9988], [6.722, -0.0002, 8.7536], [4.8193, 2.1645, 12.4473], [6.8059, 2.1083, 13.99], [6.727, 4.2857, 8.7489], [12.4939, -2.1686, 12.4691], [6.8025, 6.4609, 13.9998], [10.5621, -4.286, 8.7702], [8.6301, -2.1688, 12.4684], [10.562, -2.2453, 14.3312], [10.562, -0.0104, 8.7619], [8.6734, 2.1126, 12.4095], [10.562, 2.1002, 14.0344], [10.562, 4.2861, 8.7548], [8.6726, 6.4598, 12.4193], [2.8806, -2.0978, 14.043], [14.4021, 0.0, 8.7537], [12.4508, 2.1128, 12.4096], [6.6368, -6.4613, 13.9901], [8.6395, -6.4191, 9.4319], [2.8808, 0.0597, 11.7781], [0.9588, 0.0607, 14.6597], [4.7869, -2.1327, 9.4175], [6.6648, -4.282, 11.7223], [4.7564, -4.2863, 14.6161], [4.803, 2.1508, 9.4316], [6.7248, -0.0038, 11.7456], [4.8022, 0.0608, 14.6594], [12.4811, -2.1516, 9.4356], [6.7777, 4.2882, 11.7229], [5.0421, 4.278, 14.6052], [8.6429, -2.1517, 9.4356], [10.5619, -4.2844, 11.8041], [8.4006, -4.2911, 14.6062], [8.6555, 2.134, 9.4153], [10.5622, -0.0584, 11.773], [8.6432, -0.0528, 14.654], [8.6556, 6.4373, 9.4176], [10.5619, 4.2877, 11.7488], [8.6861, 4.2837, 14.6158], [12.4686, 2.1339, 9.4152], [14.399, -0.004, 11.746], [12.4808, -0.0524, 14.6544], [2.879, 4.0677, 16.595]]}}}}, "for reference, copper's adatom on (111), calculated alike": {"migration barrier, eV": {"r²SCAN": 0.05, "PBEsol": 0.05, "RPBE": 0.05}, "activation energy, with its formation, eV": {"r²SCAN": 0.94, "PBEsol": 0.99, "RPBE": 0.75}}, "doubts": ["Some of these results are doubtful; see the notes after them."], "notes_on_the_results": {"doubts": ["The search found other magnetic states, lower by up to 0.23 eV in r²SCAN and 0.09 eV in RPBE. Their energies are used, but their structures weren't relaxed again. r²SCAN tends to overstate metals' magnetism.", "In r²SCAN the Si adatom on (010) forms for under 0.15 eV, so in equilibrium this face wouldn't stay as it was cut."]}, "run_times": ["r²SCAN relaxation of the crystal, and its stresses in each functional, in the DFT code (4 atoms): 77 s on 16 vCPUs (AMD EPYC).", "r²SCAN relaxation of the clean face in the DFT code (8 atoms): 6 s on 16 vCPUs (AMD EPYC).", "r²SCAN relaxation, 2 runs (64 to 65 atoms): 8 to 9 s each on one H100.", "r²SCAN single point, with a search for lower electronic states, in the DFT code (64 atoms): 216 s on 16 vCPUs (Intel Xeon).", "PBEsol single point, with a search for lower electronic states, in the DFT code, 4 runs (64 to 65 atoms): 12 to 21 s each on one H100.", "RPBE single point, with a search for lower electronic states, in the DFT code, 4 runs (64 to 65 atoms): 17 to 21 s each on one H100.", "r²SCAN vibrations in the DFT code (64 atoms): 24 s on one H100.", "search for forms and paths on a learned potential, 2 runs (65 atoms): 156 to 330 s each on 16 vCPUs (AMD EPYC, Intel Xeon).", "r²SCAN single points on proposed structures in the DFT code, 2 runs (65 atoms): 11 to 18 s each on one H100.", "r²SCAN climbing-image elastic band in the DFT code, 2 runs (65 atoms): 23 to 28 s each on one H100.", "r²SCAN single point, with a search for lower electronic states, in the DFT code, 3 runs (65 atoms): 27 to 35 s each on one H100.", "r²SCAN vibrations, for some of the atoms, in the DFT code, 6 runs (65 atoms): 44 to 81 s each on one H100."]}